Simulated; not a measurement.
{"formula": "InP", "space_group": "F-43m", "property": "an insulator's onset of absorption, refractive index and limiting solar efficiency", "method": {"name": "an absorption spectrum, starting from the crystal as relaxed in r²SCAN+rVV10", "program": "dft", "settings": {"gap": "own", "wavelength": 589, "thickness": 500}, "run_in": "r²SCAN+rVV10", "by_quantity": ["optical gap: r²SCAN+rVV10 with independent particles and r²SCAN+rVV10's gap, where absorption reaches 1 per μm", "birefringence: r²SCAN+rVV10 with independent particles and r²SCAN+rVV10's gap, at long wavelengths; in size", "electronic permittivity: r²SCAN+rVV10 with independent particles and r²SCAN+rVV10's gap", "refractive index: r²SCAN+rVV10 with independent particles and r²SCAN+rVV10's gap, at long wavelengths"], "in_general": "Direct transitions are summed as independent particles, usually on r²SCAN's bands, and all are moved by one shift, to the chosen method's least direct gap. Excitons, local fields, phonons and spin–orbit coupling are left out. Abbe numbers are typically a quarter too high, and absorption near the edge is often only half the measured. The DFT code gives the shifted dielectric function and the gap's transitions, from few k-points, since it interpolates by k·p theory. Our own scripts work out the absorption, indices, Kane energy and a film's limiting efficiency under NREL's ASTM G173 spectrum."}, "structure": {"cell": {"a": 5.886}, "sites": [["In", "4a", 0, 0, 0], ["P", "4c", 0.25, 0.25, 0.25]], "relaxed_in": "r²SCAN+rVV10", "starting_structure": "a measured one from the Crystallography Open Database"}, "values": {"photon_energy_at_which_absorption_reaches_1_per_μm_in_eV": 1.12, "height_of_the_onset_of_absorption_above_the_band_gap_in_eV": 0.06, "Kane_energy_of_the_transition_across_the_least_direct_gap_in_eV": 13.37, "spread_of_the_onset_of_absorption_between_polarisations_in_eV": 0, "absorption_coefficient_at_589_nm_in_per_μm": 6.19, "limiting_solar_efficiency_of_a_film_500_nm_thick_in_%": 29.2, "refractive_index_at_589_nm": 3.59, "refractive_index_at_589_nm_if_that_lies_below_the_direct_gap": null, "long-wave_refractive_index_by_independent_particles": 3.14, "electronic_permittivity_by_independent_particles": 9.87, "birefringence_at_589_nm": 0, "birefringence_at_589_nm_if_that_lies_below_the_direct_gap": null, "long-wave_birefringence_by_independent_particles": 0, "Abbe_number": null}, "notes_on_the_results": {"notes": ["Optical spectrum by independent particles, in the DFT code with r²SCAN+rVV10, without excitons, local fields, phonons or spin–orbit coupling. The least direct gap is the same as in r²SCAN+rVV10, 1.06 eV. That is also its band gap.", "The transition across r²SCAN+rVV10's least direct gap, at Γ, is allowed: its Kane energy 2|p|²/m is 13.37 eV, as a mean over polarisations. That is summed over the 3 transitions within about 0.03 eV of the lowest.", "Averaged over polarisations, absorption reaches 1 per μm (10⁴ cm⁻¹) at 1.12 eV, which is 0.06 eV above the band gap of 1.06 eV, and 10 per μm at 2.42 eV. At 589 nm (2.10 eV) it is 6.2 per μm.", "Up to 8 eV, the mean ε₂ has peaks of 11 at 2.9 eV, 28 at 4.6 eV and 12 at 5.9 eV.", "With the ions held, the mean permittivity is 9.87 in the static limit, for a long-wave index of 3.14. At 589 nm the refractive index is 3.59. That photon's energy lies above the direct gap, so the index there is the real part of a complex one, and can change fast with the wavelength. The index rises by 0.4670 from 656 to 486 nm, for an Abbe number of 5.6, which doesn't count, since the crystal absorbs at or near those wavelengths.", "Sunlight (AM1.5G) offers 45.2 mA/cm² above the band gap of 1.06 eV, of which a film 500 nm thick on a mirror, with no reflection at its front, absorbs 41.5. With only the radiative loss of a perfect absorber with that gap, the film's efficiency would be 29.2%."]}, "run_times": {"this_calculation": ["r²SCAN+rVV10 single point with independent-particle optics, 2 runs (2 atoms, 7×7×7 k-mesh): 3 s (1 k-point for the optics, 4 empty bands) and 6 s (11 empty bands) on 4 vCPUs (Intel Xeon)."]}}